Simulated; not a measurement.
{"formula": "Ca4RhCu", "space_group": "C2/c", "property": "optical response and colour of a metal", "method": {"name": "r²SCAN", "program": "dft", "known_error": "In our tests on 21 metals, its reflectance near 633 nm missed the measured one by 4 percentage points in the median, but by 19 to 28 in copper, TiN and AuAl₂, and in an earlier test by 38 in VN."}, "notes": ["The spectrum is that of independent particles, without local fields or spin–orbit coupling. The free electrons' damping isn't calculated, but taken as 0.1 eV. The transitions between bands are smeared by 0.1 eV, and their lifetimes, which would smooth peaks and dips, are left out.", "A reflectance is a flat surface's at normal incidence, and the colour is that of its mirror reflection in daylight. They and ε are means over polarisations. The film is free-standing and has that mean ε, and the sunlight is AM1.5G. The sphere is far smaller than the wavelength, and a value for a range is a mean over photon energy.", "The lowest plasmon is taken as the first energy at which ε₁ rises through zero with an ε₂ under 2, or under 5 if that zero is sharp. The strongest peak of energy loss can lie far higher. Over 8 eV ε₁ often grazes zero, so the plasmon can be many eV wide, and another zero could have counted. Its energy hasn't been tested against measurement."], "structure": {"cell": {"a": 9.282, "b": 13.577, "c": 6.459, "beta": 124.07}, "sites": [["Ca", "8f", 0.1232, 0.1733, 0.0959], ["Ca", "8f", 0.2055, 0.4397, 0.2699], ["Rh", "4e", 0, 0.0011, 0.25], ["Cu", "4e", 0, 0.6376, 0.25]], "relaxed_in": "r²SCAN", "starting_structure": "a calculated one from the Alexandria database"}, "values": {"unscreened_plasma_energy_of_free_electrons_eV": 2.79, "least_unscreened_plasma_energy_over_polarisations_eV": 2.59, "polarisation_of_plasmon_and_onset": "in the direction in which the crystal conducts best", "lowest_plasmon_eV": 9.73, "interband_onset_eV": null, "reflectance_percent": {"450 nm": 46, "550 nm": 57, "633 nm": 61, "650 nm": 62}, "permittivity_at_633_nm": {"ε1": -7.1, "ε2": 9.6}, "interband_ε2": {"0.5 eV": 68, "0.75 eV": 44, "1 eV": 33, "1.25 eV": 23, "1.5 eV": 17, "2 eV": 9.2, "3 eV": 5.7, "5 eV": 3.2}, "plasmonic_quality_−ε1/ε2_at_633_nm": 0.73, "colour_CIELAB": {"L*": 80, "a*": -1, "b*": 10, "C*": 10}, "sunlight_absorbed_by_an_opaque_piece_percent": 38, "daylight_through_a_10_nm_film_percent": 45, "width_of_hyperbolic_range_eV": 0.0, "absorption_of_a_small_sphere_in_water_um2_per_um3": {"400 to 700 nm": 37, "700 to 1350 nm": 6.4}, "mean_interband_ε2_from_800_to_2500_nm": 35}, "ground_state": {"method": "r²SCAN", "program": "dft", "energy_above_hull_meV_per_atom": 31, "magnetic_order": "none"}, "notes_on_the_results": {"notes": ["The free electrons' plasma energy is 2.79 eV (3.1 nearly perpendicular to the ab plane, 2.6 at 8° from a and 2.6 along b). The plasmon is given for light polarised in the direction in which the crystal conducts best. With the transitions between bands, the lowest plasmon lies at 9.73 eV, where that polarisation's ε₁ rises through zero and ε₂, with the free electrons' part, is 0.53.", "For light polarised in the direction in which the crystal conducts best, the ε₂ of the transitions between bands is already over 1 at 0.3 eV, the lowest energy that is looked at, so no onset is given. A clear window, in which it stays under 1 just above the plasmon, is looked for only where the plasmon lies under 5 eV.", "At 633 nm, depending on the polarisation, the reflectance runs from 55 to 64%, a contrast of 9 points.", "The absorption of a small sphere of it in water has no strong, clear peak between 0.5 and 5 eV, but rises to 109 μm² per μm³ by 5 eV. The sphere's plasmon needs ε₁ near −3.5 and a small ε₂."]}, "run_times": {"this_property": ["r²SCAN single point with independent-particle optics (12 atoms, 192 k-points, 48-point k-mesh for the optics, 220 bands, k·p interpolation between the k-points): 59 s on 16 vCPUs (AMD EPYC)."]}}